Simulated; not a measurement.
{"formula": "Tc2SbO6", "space_group": "C2/c", "property": "relaxed structure and formation energy", "method": {"name": "r²SCAN", "program": "dft", "known_error": "On oxides and halides in our tests, it missed measured formation enthalpies by 0.07 eV per atom and volumes by 1% on average. Its competing phases and elements may have used any of our builds. Put on one zero, their energies agreed within 0.13 meV per atom in nine of ten, but about one magnetic run in fifty ended in another state."}, "notes": ["A learned potential took the relaxation's first steps, and DFT finished it. No distortion of lower symmetry was looked for, except any that an order of spins or orbitals brings, so the crystal may be unstable against one.", "The values with spin–orbit coupling rest on a further run, with no atom moved and the spins started along c. All the others leave it out.", "The hull is built from a list of measured and predicted phases of these elements, in the same method. Most of those were relaxed by a learned potential and then loosely by DFT, which in a few left the potential's cell as it was.", "In our tests the cohesive energies of 22 transition metals missed by 0.4 eV per atom on average, and a compound carries its elements' errors in proportion.", "The density takes Tc's mass number as 98.", "A label such as O1 counts that element's sites, in the structure's order.", "The formation energy is relative to hcp Tc, rhombohedral Sb and O₂ molecules.", "Our list of phases has no other structure of this formula, so none was compared.", "Technetium has no stable isotope, so this crystal is radioactive.", "Without a U, r²SCAN can turn an insulating oxide or halide with moments into a metal.", "r²SCAN can give a metal moments that are too large, or that the real one lacks, and can choose the wrong order."], "caution": "Some of these results are doubtful; see the notes after them.", "structure": {"cell": {"a": 16.215, "b": 4.876, "c": 5.472, "beta": 90.47}, "sites": [["Tc", "8f", 0.1803, 0.2309, 0.3893], ["Sb", "4e", 0, 0.6967, 0.25], ["O", "8f", 0.0689, 0.4128, 0.4236], ["O", "8f", 0.1397, 0.0294, 0.1143], ["O", "8f", 0.2162, 0.4723, 0.6658]], "relaxed_in": "r²SCAN", "before_relaxation": {"source": "a guess, made by putting other elements into another crystal's structure, and relaxing or resizing it with learned potentials", "space_group": "C2/c", "cell": {"a": 16.233, "b": 4.865, "c": 5.459, "beta": 90.49}, "sites": [["Tc", "8f", 0.1805, 0.2322, 0.3835], ["Sb", "4e", 0, 0.6987, 0.25], ["O", "8f", 0.0684, 0.4147, 0.4242], ["O", "8f", 0.1411, 0.0246, 0.1113], ["O", "8f", 0.2172, 0.4739, 0.668]]}}, "values": {"formation_energy_eV_per_atom": -1.574, "energy_above_hull_meV_per_atom": 38, "cohesive_energy_eV_per_atom": 5.14, "band_gap_eV": 0.0, "states_at_fermi_level_per_eV_per_atom": 0.12, "unenhanced_sommerfeld_coefficient_mJ_per_K2_per_mol_of_atoms": 0.27, "density_g_per_cm3": 6.35, "volume_Å3_per_atom": 12.02, "magnetic_order": "antiferromagnetic", "kind_of_order_is_decided_in_this_method": true, "net_moment_μB_per_formula_unit": 0.0, "formation_energy_with_spin_orbit_eV_per_atom": -1.569, "band_gap_with_spin_orbit_eV": 0.0, "states_at_fermi_level_with_spin_orbit_per_eV_per_atom": 0.12, "dimensions_of_bonding": 3, "is_polar": false, "nearest_neighbours_Å": {"Tc–O": 1.89, "Sb–O": 2.01}, "neighbours": {"Tc": "6 O at 1.89 to 2.02 Å and 1 Tc at 2.56 Å [TcO₆ octahedron, angles 85 to 100°]", "Sb": "6 O (2 at 2.01, 2 at 2.18 and 2 at 2.89 Å) [2 more O at 3.29 Å]", "O1": "2 Sb at 2.01 and 2.18 Å and 1 Tc at 2.02 Å", "O2": "2 Tc at 1.89 and 1.91 Å (138° apart) and 1 Sb at 2.89 Å", "O3": "3 Tc (1 at 1.97, 1 at 1.99 and 1 at 2.00 Å)"}, "shortest_distances_of_other_pairs_Å": {"Sb–Sb": 3.34, "Tc–Sb": 3.56}, "lowest_mixture_of_other_formulas": [{"formula": "TcO2", "space_group": "Pbcn", "share_of_atoms": 0.667, "formation_energy_eV_per_atom": -1.669, "structure_is_by_analogy": true}, {"formula": "SbO2", "space_group": "C2/c", "share_of_atoms": 0.333, "formation_energy_eV_per_atom": -1.499, "structure_is_from": "the Materials Project"}], "energy_above_that_mixture_meV_per_atom": 38}, "notes_on_the_results": {"notes": ["The states at the Fermi level are averaged over about 0.1 eV. Its bands overlap so little that this average may be what gives it most of them, so they and the Sommerfeld coefficient are only rough.", "Through its 6 O, Tc shares edges with 1 Tc and 1 Sb, and corners with 6 Tc (Tc–O–Tc 136 to 144°) and 2 Sb. Through its 6 O, Sb shares edges with 2 Tc and 2 Sb, and corners with 4 Tc.", "The relaxed crystal is itself among the listed phases, one built by analogy with a form of Re₂SbO₆.", "In its magnetic order, a distortion shifts atoms by up to 0.02 Å, which is averaged out in the structure that is given. Before that averaging, half of Tc has 6 O at 1.91 to 2.02 Å and half has 6 O at 1.87 to 2.03 Å.", "It has no gap, as the valence and conduction bands overlap, by at least 0.07 eV.", "With spin–orbit coupling it has no gap, as the valence and conduction bands overlap by at least 0.06 eV. Without it there is none, as they overlap by at least 0.07 eV. The two overlaps come from different k-points, so a change in them needn't all be the coupling's."]}, "run_times": {"relaxation_and_ground_state": ["The learned potential PET-MAD, first guess at the structure, which DFT may not use (18 atoms): 7 s on 4 vCPUs (AMD EPYC).", "r²SCAN single point, 2 runs (18 atoms): 11 s (120 k-points, light settings) and 28 s (48 k-points, spin-polarised) on 4 vCPUs (Intel Xeon).", "r²SCAN single point, 14 runs (spin-polarised): from 7 s (18 atoms, 120 k-points, light settings) to 3.5 min (36 atoms, 245 k-points) on 16 vCPUs (Intel Xeon), summing to 8.3 min.", "r²SCAN relaxation, 4 runs (spin-polarised): from 45 s (18 atoms, 192 k-points, 7 steps) to 82 s (36 atoms, 100 k-points, 8 steps) on 16 vCPUs (Intel Xeon), summing to 4.4 min.", "r²SCAN single point, 2 runs (spin-polarised): 33 s (18 atoms, 48 k-points) and 2.9 min (36 atoms, 96 k-points, light settings) on 16 vCPUs (Intel Xeon).", "r²SCAN single point with band energies, 3 runs (36 atoms, 245 k-points, spin-polarised): from 2.5 min (bands at 30 k-points) to 4.5 min (bands at 292 k-points) on 16 vCPUs (Intel Xeon), summing to 9.8 min.", "r²SCAN single point with density of states (36 atoms, 48 k-points, 384-point k-mesh for the density of states, spin-polarised): 2.1 min on 16 vCPUs (Intel Xeon).", "r²SCAN+SOC single point with density of states (36 atoms, 48 k-points, 384-point k-mesh for the density of states): 42 min on 16 vCPUs (Intel Xeon).", "r²SCAN+SOC single point with band energies (36 atoms, 48 k-points, bands at 15 k-points): 2.9 min on 16 vCPUs (Intel Xeon).", "Together these used 20 vCPU-hours."]}}